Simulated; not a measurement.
{"formula": "SrHfS3", "space_group": "R-3", "property": "Bader charges", "method": {"name": "r²SCAN+rVV10, with Bader's analysis of the density", "program": "our DFT code", "known_error": "In our tests on over 100 crystals, our DFT code's and VASP's mean charges of an element differed by 0.01 e in the median, and by about 0.3 e at most, in perchlorates, where our DFT code's match a calculation with all the electrons."}, "notes": ["A Bader charge is not an oxidation state: in a salt it's usually smaller, and in an alloy it also counts how the atoms share the space.", "Our own script averages the atoms' charges, and gives any maximum of the density on a bond between two like atoms of a non-metal or metalloid to those atoms.", "The values leave out spin–orbit coupling.", "The remaining notes are on the crystal's structure and ground state.", "The gap in r²SCAN+rVV10 is typically 20 to 30% too narrow, by our tests."], "caution": "The crystal's structure or ground state is in some doubt; see the notes after the results.", "values": {"mean_charges_e": {"Sr": 1.56, "Hf": 2.28, "S": -1.28}, "mean_basin_volumes_Å3": {"Sr": 19.4, "Hf": 12.5, "S": 31.1}}, "structure": {"cell": {"a": 6.753, "c": 19.009}, "sites": [["Sr", "6c", 0, 0, 0.1353], ["Hf", "6c", 0, 0, 0.3394], ["S", "18f", 0.0089, 0.4043, 0.9215]], "relaxed_in": "r²SCAN+rVV10", "starting_structure": "a calculated one from the Alexandria database"}, "ground_state": {"method": "r²SCAN+rVV10", "program": "our DFT code", "energy_above_hull_meV_per_atom": 65, "magnetic_order": "none"}, "notes_on_the_results": {"notes": ["The remaining notes are on the crystal's structure and ground state.", "The crystal lies 65 meV per atom above another structure of this formula, one from OQMD in space group Pnma."]}, "run_times": {"this_property": ["Our DFT code, r²SCAN+rVV10 single point with Bader charges (10 atoms, 196 k-points): 29 s on 4 vCPUs (AMD EPYC)."]}}